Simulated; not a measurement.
{"material": "amorphous SiO₂/largely crystalline HfO₂ with an oxide layer of 50% Ta and 50% Y", "family": "dipole layers between amorphous silica and largely crystalline hafnia", "design": {"dopant": "Y", "codopant": "Ta", "share": 50}, "added_cations_1e14_per_cm2": {"Ta": 3.63, "Y": 3.63}, "method": "Learned potentials made this structure. NEP89 quenched the two films, and PET-MAD relaxed them, and then, with every mass set to 25 u, melted the middle of the stack at 5000 K, held it at 3200 K for 4.5 ps, cooled it to 1400 K in 9 ps and then to 100 K, and relaxed it. r²SCAN at 500 eV (PAW, Γ point, dipole correction) then relaxed it for up to 12 steps, towards 0.12 eV/Å. Atoms tagged 0 stayed where the potentials put them, and those tagged 2 moved as one body. The undoped stacks' and crystalline oxides' values were calculated beforehand in the DFT code, with the same PAW files. A threshold shift is the vacuum step of a blank, which is the same stack with a layer of HfO₂, less this stack's.", "check_against_measurements": "This method missed its check: for six elements, differences between mean shifts were 0.32 V off, where 0.25 was allowed and predicting no change gives 0.44. That supports a large change's direction, and not its size. The other quantities are unchecked. Measured with Y alone, in other stacks: −0.14 V for 0.1 nm of its oxide, and −0.22 V for 0.7 nm (Zheng et al., IEEE Transactions on Electron Devices, 2022).", "limits": "There is no silicon channel, gate metal or fixed charge, and the layer was put at the interface by hand. The potentials have no explicit long-range electrostatics. PET-MAD's energies favour large dipoles more than r²SCAN's do, so it probably exaggerates differences between layers. The slab's free faces can set its gap. The melt's height is fixed by an assumed volume for each oxide, which the added thickness mostly repeats.", "note": "This is one small glass. Its step scatters from glass to glass by 0.6 to 1.2 V, depending on the layer, so only the mean of many is a prediction. A state's shares are as the DFT code divides it among the atoms, and another division would give other shares.", "zero_of_the_shifts": "The blank only adds HfO₂ to HfO₂, which should shift nothing, yet its vacuum step lies 0.26 ± 0.05 V from that of the stack with no layer, for an unknown cause. So the zero of these shifts is unsure by about that much, and those from the blank were mostly more negative than the measured ones. This layer's mean shift is negative from the blank and positive from the stack with no layer, so the calculation doesn't show which way it moves a threshold.", "threshold_shift_of_all_cells_V": {"mean": -0.255, "standard_error": 0.076, "cells": 125, "mean_from_the_stack_with_no_layer": 0.014}, "r2SCAN": {"vacuum_step_hafnia_less_silica_eV": -0.418, "slab_gap_eV": 3.31, "highest_filled_state_shares": {"Si": 0.0, "O": 0.95, "Hf": 0.03, "Ta": 0.0, "Y": 0.01}, "lowest_empty_state_shares": {"Si": 0.01, "O": 0.39, "Hf": 0.03, "Ta": 0.57, "Y": 0.01}, "threshold_shift_V": -1.09, "largest_force_left_eV_per_angstrom": 0.117, "dopants": {"Ta": {"effective_coordination_number": 5.01, "oxygen_bond_angstrom": 1.947, "share_of_its_oxygens_on_Si": 0.22, "share_of_its_oxygens_on_Hf": 0.56}, "Y": {"effective_coordination_number": 5.63, "oxygen_bond_angstrom": 2.289, "share_of_its_oxygens_on_Si": 0.33, "share_of_its_oxygens_on_Hf": 0.44}}, "Si_O_Si_bridges": 45, "oxygens_on_one_Si": 6, "O_O_bonds": 0}, "structure_from_the_learned_potentials": {"cell_angstrom": [10.5, 10.5, 30.0], "elements": "Si O O O O O O Si O Si O O Si O Si Si O O O O O O O Si O Si Si Si O Si O O Si O Si O O O Si Si O O O O O O Si Si O O O O O O Si Si O O O O O Si Si O O O O Si O Si O Si O Hf Hf O Hf Hf Hf O O Hf Hf O O Hf Hf O Hf O O O O O O O Hf O Hf Hf O O O Hf O O O O O O Hf O O Hf O O O Hf O O O Hf O O O Hf O Hf O O O O O O O Hf Hf O Hf Hf O O O O Ta Y O O O Y O Ta O O Y O O O Ta O O O O Y O O O Ta", "tags": "000101010101000101100110101010011100000101101001111000110010110010111110122221212221221211212122211112212211221111111222222112211121212112212111111111111111111111111111", "positions_angstrom": [[4.192, 7.309, 6.535], [10.113, 2.678, 7.211], [5.676, 0.878, 5.413], [4.282, 4.557, 12.34], [7.445, 2.252, 6.919], [5.745, 9.714, 12.715], [2.158, 2.069, 6.69], [4.594, 8.781, 11.92], [2.629, 6.923, 6.308], [8.485, 2.411, 13.734], [1.363, 6.406, 8.636], [2.374, 6.103, 11.104], [7.486, 5.762, 8.87], [6.693, 7.176, 8.757], [5.198, 10.013, 6.232], [8.278, 0.315, 10.031], [8.448, 8.192, 6.669], [7.915, 5.47, 10.415], [10.317, 7.13, 10.728], [10.499, 6.681, 6.268], [5.989, 3.708, 5.546], [2.969, 2.681, 11.209], [1.82, 8.249, 14.049], [3.377, 1.341, 7.486], [0.831, 10.482, 12.826], [1.363, 6.176, 7.008], [10.443, 0.94, 11.895], [5.959, 2.256, 6.296], [3.191, 9.561, 12.119], [1.162, 3.162, 7.372], [6.44, 9.789, 7.254], [7.426, 1.186, 13.388], [1.023, 6.1, 10.192], [9.304, 0.021, 11.23], [8.837, 1.728, 7.516], [5.156, 6.067, 6.176], [8.263, 9.516, 9.072], [6.666, 4.734, 7.916], [5.213, 7.354, 9.373], [8.073, 5.334, 13.925], [4.788, 8.552, 5.629], [5.235, 1.928, 12.158], [4.818, 6.011, 10.196], [4.737, 2.256, 7.396], [6.865, 0.573, 10.772], [1.644, 3.34, 8.927], [6.424, 5.077, 6.322], [6.323, 0.755, 12.276], [5.216, 0.311, 15.427], [3.608, 2.558, 13.966], [2.243, 6.546, 16.385], [8.926, 6.031, 8.186], [8.643, 1.626, 9.124], [3.774, 10.405, 6.902], [4.006, 2.95, 12.425], [9.35, 5.83, 11.134], [4.245, 7.67, 8.133], [7.83, 5.786, 5.821], [5.076, 8.629, 10.385], [1.404, 4.589, 6.685], [7.71, 3.82, 13.399], [2.097, 9.655, 13.335], [8.938, 6.659, 6.676], [8.978, 0.225, 6.904], [9.763, 2.132, 12.76], [2.813, 1.052, 8.983], [0.053, 4.807, 10.628], [2.08, 2.147, 9.969], [0.787, 1.501, 10.649], [3.931, 5.937, 11.571], [4.403, 7.246, 12.46], [8.029, 9.513, 7.462], [5.615, 1.821, 19.313], [9.488, 1.423, 24.16], [4.24, 9.256, 23.059], [0.742, 7.817, 24.583], [5.989, 1.421, 24.16], [9.408, 9.407, 16.522], [9.488, 6.672, 24.159], [2.702, 2.257, 18.978], [2.49, 8.14, 22.766], [7.738, 9.259, 23.062], [2.49, 6.669, 24.156], [6.368, 9.852, 18.558], [0.736, 5.377, 24.526], [0.739, 4.006, 23.057], [9.352, 5.359, 20.383], [7.734, 5.379, 24.532], [2.604, 8.414, 20.352], [0.784, 9.358, 20.917], [7.74, 2.571, 24.586], [9.168, 9.474, 18.626], [5.99, 2.892, 22.771], [0.278, 0.375, 16.632], [7.74, 7.821, 24.587], [4.238, 7.818, 24.585], [7.738, 4.009, 23.06], [4.822, 2.215, 16.901], [7.713, 7.988, 18.958], [7.418, 2.938, 19.404], [7.682, 9.313, 20.842], [2.489, 2.889, 22.765], [4.237, 2.568, 24.585], [6.062, 0.097, 20.406], [7.734, 0.13, 24.535], [9.477, 0.17, 22.575], [7.953, 1.285, 20.38], [5.954, 4.459, 18.914], [0.742, 2.568, 24.584], [2.485, 0.165, 22.574], [2.414, 5.122, 20.516], [5.849, 7.089, 18.813], [4.31, 9.522, 20.836], [4.211, 3.426, 18.464], [1.728, 4.916, 14.432], [0.355, 4.794, 16.972], [3.845, 6.763, 20.632], [0.74, 9.256, 23.058], [9.488, 8.144, 22.771], [5.984, 0.169, 22.575], [0.736, 0.127, 24.528], [4.239, 4.007, 23.058], [2.486, 5.415, 22.573], [7.801, 2.217, 17.52], [7.778, 4.13, 20.981], [5.989, 6.669, 24.159], [5.983, 5.418, 22.573], [5.709, 5.855, 20.423], [9.535, 6.711, 18.862], [2.742, 10.484, 14.58], [4.24, 0.126, 24.53], [0.294, 1.127, 19.238], [5.99, 8.142, 22.771], [4.23, 4.178, 20.777], [9.477, 5.419, 22.574], [6.394, 0.806, 17.154], [9.605, 10.468, 20.324], [9.489, 2.894, 22.771], [2.489, 1.42, 24.158], [0.974, 6.696, 18.114], [4.239, 5.376, 24.529], [7.398, 4.682, 16.637], [7.649, 6.596, 20.537], [0.612, 4.281, 20.93], [3.703, 1.402, 15.506], [5.816, 6.175, 16.788], [9.151, 8.488, 14.702], [9.076, 4.021, 18.748], [2.09, 2.574, 16.363], [2.984, 8.625, 16.176], [2.98, 0.219, 17.138], [8.982, 3.888, 16.69], [4.116, 4.59, 16.613], [4.947, 7.927, 15.813], [6.869, 8.581, 14.863], [0.261, 7.909, 16.677], [7.684, 10.358, 16.021], [2.361, 8.303, 18.409], [2.204, 4.645, 16.133], [2.506, 4.954, 18.526], [9.036, 5.998, 12.718], [1.254, 6.77, 20.197], [9.25, 5.181, 15.06], [0.207, 6.89, 14.677], [9.003, 2.54, 15.264], [7.661, 7.817, 16.94], [6.903, 6.325, 14.37], [1.53, 1.274, 17.798]]}, "structure_after_r2SCAN": {"cell_angstrom": [10.5, 10.5, 30.0], "elements": "Si O O O O O O Si O Si O O Si O Si Si O O O O O O O Si O Si Si Si O Si O O Si O Si O O O Si Si O O O O O O Si Si O O O O O O Si Si O O O O O Si Si O O O O Si O Si O Si O Hf Hf O Hf Hf Hf O O Hf Hf O O Hf Hf O Hf O O O O O O O Hf O Hf Hf O O O Hf O O O O O O Hf O O Hf O O O Hf O O O Hf O O O Hf O Hf O O O O O O O Hf Hf O Hf Hf O O O O Ta Y O O O Y O Ta O O Y O O O Ta O O O O Y O O O Ta", "tags": "000101010101000101100110101010011100000101101001111000110010110010111110122221212221221211212122211112212211221111111222222112211121212112212111111111111111111111111111", "positions_angstrom": [[4.192, 7.309, 6.535], [10.113, 2.678, 7.211], [5.676, 0.878, 5.413], [4.23, 4.566, 12.332], [7.445, 2.252, 6.919], [5.638, 9.756, 12.64], [2.158, 2.069, 6.69], [4.521, 8.804, 11.847], [2.629, 6.923, 6.308], [8.432, 2.402, 13.621], [1.363, 6.406, 8.636], [2.353, 6.112, 11.089], [7.486, 5.762, 8.87], [6.693, 7.176, 8.757], [5.198, 10.013, 6.232], [8.226, 0.323, 10.017], [8.448, 8.192, 6.669], [7.902, 5.445, 10.401], [10.292, 7.117, 10.711], [10.499, 6.681, 6.268], [5.989, 3.708, 5.546], [2.897, 2.688, 11.199], [1.696, 8.186, 13.857], [3.377, 1.341, 7.486], [0.768, 10.5, 12.769], [1.363, 6.176, 7.008], [10.388, 0.945, 11.831], [5.959, 2.256, 6.296], [3.084, 9.53, 11.949], [1.162, 3.162, 7.372], [6.44, 9.789, 7.254], [7.381, 1.178, 13.288], [1.007, 6.095, 10.185], [9.229, 0.016, 11.223], [8.837, 1.728, 7.516], [5.156, 6.067, 6.176], [8.263, 9.516, 9.072], [6.666, 4.734, 7.916], [5.213, 7.354, 9.373], [7.96, 5.302, 13.836], [4.788, 8.552, 5.629], [5.174, 1.964, 12.119], [4.806, 6.015, 10.192], [4.737, 2.256, 7.396], [6.789, 0.596, 10.7], [1.644, 3.34, 8.927], [6.424, 5.077, 6.322], [6.246, 0.777, 12.21], [5.149, 0.267, 15.267], [3.48, 2.539, 13.913], [2.094, 6.451, 16.218], [8.926, 6.031, 8.186], [8.643, 1.626, 9.124], [3.774, 10.405, 6.902], [3.932, 2.961, 12.411], [9.336, 5.808, 11.108], [4.245, 7.67, 8.133], [7.83, 5.786, 5.821], [5.083, 8.645, 10.344], [1.404, 4.589, 6.685], [7.64, 3.796, 13.278], [2.016, 9.603, 13.195], [8.938, 6.659, 6.676], [8.978, 0.225, 6.904], [9.716, 2.169, 12.647], [2.813, 1.052, 8.983], [0.043, 4.794, 10.604], [2.048, 2.131, 9.956], [0.74, 1.456, 10.569], [3.907, 5.948, 11.563], [4.366, 7.278, 12.422], [8.029, 9.513, 7.462], [5.462, 1.701, 19.138], [9.293, 1.293, 23.949], [4.045, 9.127, 22.848], [0.547, 7.688, 24.372], [5.794, 1.292, 23.949], [9.299, 9.337, 16.334], [9.293, 6.543, 23.948], [2.616, 2.059, 18.861], [2.295, 8.01, 22.555], [7.543, 9.13, 22.851], [2.295, 6.539, 23.945], [6.215, 9.739, 18.362], [0.541, 5.247, 24.314], [0.544, 3.876, 22.846], [9.171, 5.276, 20.198], [7.539, 5.249, 24.321], [2.415, 8.296, 20.167], [0.585, 9.234, 20.702], [7.545, 2.442, 24.375], [9.003, 9.373, 18.423], [5.795, 2.762, 22.56], [0.26, 0.196, 16.443], [7.546, 7.691, 24.376], [4.044, 7.688, 24.374], [7.543, 3.879, 22.849], [4.73, 2.158, 16.746], [7.533, 7.884, 18.753], [7.241, 2.826, 19.236], [7.498, 9.198, 20.633], [2.294, 2.76, 22.554], [4.042, 2.438, 24.374], [5.875, -0.023, 20.212], [7.54, 0.0, 24.324], [9.282, 0.04, 22.364], [7.778, 1.171, 20.192], [5.784, 4.341, 18.72], [0.547, 2.438, 24.373], [2.29, 0.035, 22.363], [2.231, 5.0, 20.319], [5.669, 6.97, 18.604], [4.122, 9.395, 20.621], [4.041, 3.334, 18.303], [1.535, 4.842, 14.258], [0.227, 4.7, 16.852], [3.657, 6.638, 20.424], [0.545, 9.126, 22.847], [9.293, 8.014, 22.56], [5.79, 0.039, 22.364], [0.541, -0.003, 24.316], [4.044, 3.877, 22.847], [2.291, 5.285, 22.362], [7.679, 2.129, 17.359], [7.591, 4.036, 20.783], [5.795, 6.54, 23.948], [5.788, 5.288, 22.362], [5.532, 5.747, 20.221], [9.348, 6.616, 18.659], [2.724, 10.375, 14.428], [4.045, -0.003, 24.319], [0.099, 1.061, 19.036], [5.795, 8.013, 22.56], [4.052, 4.056, 20.571], [9.282, 5.289, 22.363], [6.283, 0.717, 16.999], [9.427, 10.366, 20.121], [9.294, 2.764, 22.56], [2.294, 1.29, 23.946], [0.78, 6.592, 17.914], [4.044, 5.246, 24.318], [7.19, 4.552, 16.436], [7.462, 6.498, 20.336], [0.422, 4.17, 20.718], [3.611, 1.308, 15.41], [5.644, 6.097, 16.56], [9.014, 8.43, 14.512], [8.887, 3.956, 18.577], [1.948, 2.485, 16.265], [2.815, 8.539, 16.035], [2.906, 0.136, 16.986], [8.814, 3.84, 16.559], [3.958, 4.494, 16.38], [4.778, 7.873, 15.624], [6.731, 8.534, 14.731], [0.095, 7.795, 16.484], [7.583, 10.291, 15.865], [2.165, 8.213, 18.229], [2.059, 4.554, 15.95], [2.396, 4.78, 18.334], [8.994, 5.97, 12.678], [1.067, 6.636, 19.982], [9.102, 5.17, 14.998], [0.078, 6.835, 14.477], [8.951, 2.494, 15.145], [7.484, 7.714, 16.734], [6.756, 6.272, 14.199], [1.413, 1.172, 17.667]]}, "run_times": ["melt and quench of 2 cells with the learned potential PET-MAD, 64 runs (168 atoms): 2,266 to 6,217 s each on 4 vCPUs (AMD EPYC, Intel Xeon).", "r²SCAN relaxation, 128 runs (168 atoms): 132 to 744 s each on 16 vCPUs (AMD EPYC, Intel Xeon).", "HSE06 single point, 4 runs (168 atoms): 416 to 631 s each on 16 vCPUs (AMD EPYC)."]}